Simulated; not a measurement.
{"formula": "CaMnSn", "space_group": "P4/nmm", "property": "surface energy and band edges", "of": {"face": "(1 0 0)", "termination": "half a plane of CaMnSn, with CaMnSn at 2.25 Å beneath it as cut"}, "method": {"name": "r²SCAN on a slab, with HSE06 for the band edges that are marked so", "program": "dft", "known_error": "Magnets with a gap are untested, and on ten faces of other crystals ionisation energies were on average 0.8 eV too low in r²SCAN and 0.4 eV off in HSE06, and up to 1.7 and 1.1 too low."}, "notes": ["The slab was started in the crystal's magnetic order, and no other was tried at the face.", "The band edges given are the crystal's own.", "The surface stress is rough: in our test on one face of a metal, it went from 0.8 to 1.9 N/m with the mesh and the thickness.", "The moments are sizes, for each element's outermost atoms, however deep those lie. Each is within a sphere whose radius is about 0.4 of its atom's shortest bond, so a change in that bond at the face changes the value by that alone.", "The cut leaves half of one plane on each side, and a face that ends in a whole plane can have very different values.", "The slab's atoms weren't shaken in DFT, so any distortion that orders the orbitals at the face may have been missed. In our tests with a U on six faces whose ions have a choice of orbitals, shaking lowered two surface energies, by 12 and 23%.", "The slab is bare and stoichiometric. A learned potential (PET-OMat) chose its cut and starting positions, from which r²SCAN relaxed it, with its middle held. A reconstruction may have been missed.", "The values leave out spin–orbit coupling.", "The remaining notes are on the crystal's structure and ground state.", "r²SCAN can choose the wrong magnetic order, or give one to a crystal that really has none."], "caution": "Some of these results are doubtful; see the notes after them.", "structure": {"origin_choice": 2, "cell": {"a": 4.507, "c": 7.428}, "sites": [["Ca", "2c", 0.25, 0.25, 0.3267], ["Mn", "2a", 0.75, 0.25, 0], ["Sn", "2c", 0.25, 0.25, 0.7737]], "relaxed_in": "r²SCAN", "starting_structure": "a measured one from the Crystallography Open Database", "slab": {"atoms": 60, "thickness_A": 22.5, "surface_cell": {"a": 4.51, "b": 14.86, "gamma": 90.0}}}, "values": {"surface_energy_J_per_m2": 1.23, "ionisation_energy_eV": 3.77, "electron_affinity_eV": 3.48, "ionisation_energy_hse06_eV": 3.94, "electron_affinity_hse06_eV": 3.46, "work_function_eV": 3.73, "gap_at_face_eV": 0.0, "tensile_surface_stress_averaged_over_directions_N_per_m": 0.0, "outer_atoms_move_out_from_slab_middle_A": {"Ca": -0.06, "Mn": -0.4, "Sn": 0.2}, "moment_within_spheres_of_topmost_atoms_μB": {"Mn": 3.93}, "their_moment_within_spheres_in_the_crystal_μB": {"Mn": 4.13}}, "ground_state": {"method": "r²SCAN", "program": "dft", "energy_above_hull_meV_per_atom": 0, "magnetic_order": "antiferromagnetic"}, "notes_on_the_results": {"notes": ["Those differ slightly, which adds to the error of any difference between the runs, and can by itself fail a check.", "The slab has no gap. That may be because its faces have states of their own, but also because its d or f electrons have filled other orbitals than in the crystal, so all its values are doubtful.", "HSE06 was run on a mesh that is coarse for a slab with no gap, so its band edges are less sure.", "The cut breaks 14.9 Ca–Sn (3.27 to 3.32 Å) and 6.0 Mn–Sn (2.81 Å) bonds per nm², besides 6.0 Ca–Ca (4.10 Å), 6.0 Ca–Mn (3.31 Å) and 6.0 Mn–Mn (3.19 Å) contacts, for the two new faces together.", "Another cut of this face gives 1.02 J/m².", "The remaining notes are on the crystal's structure and ground state.", "Calculated moments can open a gap as narrow as this crystal's in one that is really a metal, as r²SCAN's do in TaSe₂, though a real gap may also be wider."]}, "run_times": {"this_property": ["The learned potential PET-OMat, first guess at the structure, which DFT may not use (12 atoms): 11 s on 4 vCPUs (AMD EPYC).", "The learned potential PET-OMat, screening and relaxations of candidate slabs, 3 runs (at most 96 atoms): from 57 s (1 face) to 2.7 min (12 faces) on 16 vCPUs (AMD EPYC), summing to 5.0 min.", "r²SCAN relaxation in a fixed cell, 12 runs (spin-polarised, cell with vacuum): from 17 s (12 atoms, 25 k-points, 5 steps) to 5.3 min (60 atoms, 24 k-points, 4 steps) on 16 vCPUs (AMD EPYC), summing to 22 min.", "r²SCAN single point, 5 runs (12 atoms, spin-polarised): from 19 s (147 k-points) to 33 s (112 k-points) on 4 vCPUs (AMD EPYC), summing to 2.1 min.", "r²SCAN single point, 15 runs (spin-polarised): from 22 s (36 atoms, 4 k-points, cell with vacuum) to 6.4 min (60 atoms, 48 k-points, cell with vacuum) on 16 vCPUs (AMD EPYC), summing to 23 min.", "r²SCAN single point with band energies, 3 runs (spin-polarised, cell with vacuum): from 55 s (24 atoms, 49 k-points, bands at 28 k-points) to 3.1 min (60 atoms, 14 k-points, bands at 18 k-points) on 16 vCPUs (AMD EPYC), summing to 7.1 min.", "r²SCAN single point with band energies, 2 runs (12 atoms, bands at 1 k-point, spin-polarised): 11 s (36 k-points) and 16 s (98 k-points) on 4 vCPUs (AMD EPYC).", "HSE06 single point with band energies, 2 runs (12 atoms, 36 k-points, spin-polarised): 45 s (bands at 3 k-points) and 49 s (bands at 4 k-points) on 16 vCPUs (AMD EPYC).", "HSE06 single point (12 atoms, 36 k-points, spin-polarised): 89 s on 16 vCPUs (AMD EPYC).", "HSE06 single point, 5 runs (spin-polarised, cell with vacuum): from 61 s (12 atoms, 16 k-points) to 10 min (36 atoms, 10 k-points) on 16 vCPUs (AMD EPYC), summing to 32 min.", "Together these used 25 vCPU-hours.", "These runs were for 5 cuts of its faces together."]}}